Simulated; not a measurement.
{"formula": "VO(PO4)", "space_group": "C2/c", "property": "Bader charges", "method": {"name": "r²SCAN, with Bader's analysis of the density", "program": "our DFT code", "known_error": "In our tests on over 100 crystals, our DFT code's and VASP's mean charges of an element differed by 0.01 e in the median, and by about 0.3 e at most, in perchlorates, where our DFT code's match a calculation with all the electrons."}, "notes": ["Sites are numbered by element in the order of the structure's list, and are given only where an element's atoms differ by 0.05 e or more.", "A Bader charge is not an oxidation state: in a salt it's usually smaller, and in an alloy it also counts how the atoms share the space.", "Our own script averages the atoms' charges, and gives any maximum of the density on a bond between two like atoms of a non-metal or metalloid to those atoms.", "The remaining notes are on the crystal's structure and ground state.", "The gap in r²SCAN is typically 20 to 30% too narrow, by our tests."], "structure": {"cell": {"a": 7.15, "b": 7.192, "c": 6.976, "beta": 118.98}, "sites": [["V", "4a", 0, 0, 0], ["P", "4e", 0, 0.376, 0.25], ["O", "4e", 0, 0.9404, 0.25], ["O", "8f", -0.0004, 0.2517, 0.0697], ["O", "8f", 0.1964, 0.5009, 0.3483]], "relaxed_in": "r²SCAN", "starting_structure": "a calculated one from the Materials Project"}, "values": {"mean_charges_e": {"V": 2.46, "P": 3.9, "O": -1.27}, "charges_of_unlike_sites_e": {"O1": -0.88, "O2": -1.36, "O3": -1.38}, "mean_basin_volumes_Å3": {"V": 6.1, "P": 2.7, "O": 13.9}}, "ground_state": {"method": "r²SCAN", "program": "our DFT code", "energy_above_hull_meV_per_atom": 74, "magnetic_order": "none"}, "notes_on_the_results": {"notes": ["The remaining notes are on the crystal's structure and ground state.", "The crystal lies 74 meV per atom above another structure of this formula, a measured one (COD 1526138) in space group Pnma."]}, "run_times": {"this_property": ["Our DFT code, r²SCAN single point with Bader charges (14 atoms, 243 k-points): 24 s on 4 vCPUs (AMD EPYC)."]}}